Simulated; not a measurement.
{"material": "Pnma Cr₃C₂(001) on Fm-3m Ag(110)", "family": "joints between two conductors", "design": {"substrate": "Ag", "film": "Cr3C2", "fit": 1}, "method": "One abrupt interface between two stoichiometric slabs in vacuum, at 0 K, with the film strained to the substrate. Indices are on the axes of each space group's standard setting. Each crystal was relaxed beforehand in r²SCAN+rVV10 in VASP. The learned potential PET-MAD ranked its faces and endings, and with D3 chose the arrangement, and but for magnetic metals and some other magnets set the film's thinning and inner displacements and each slab's far face, which DFT holds as they are. r²SCAN+rVV10 in our DFT code (PAW, 480 eV, dipole correction) relaxed up to 6 Å on each side of the interface, and the same atoms of each slab alone, for up to three pairs of endings. The values are those of the pair with the highest work of separation less the cost of its two cuts, which is the potential's less what the bare slabs gain in DFT.", "check_against_measurements": {"summary": "The works were compared with published values for 30 pairs. The 6 pairs of solid elements, whose values rest on estimated surface energies, were 0.27 J/m² off (root mean square), but the 24 of a metal on a carbide, nitride or boride, mostly measured as liquid drops and then raised by 28% (the median by which the solid metals' calculated surface energies exceed their liquids' measured surface tensions), were 1.3 J/m² too high on average, and their differences hardly beat predicting none (1.15 against 1.26 J/m²). The work functions of 41 faces, nearly all of elements, were 0.31 eV off, and 0.11 eV too low on average. Works between other compounds, and the distance, are unchecked. About a fifth of the library was added after this comparison: most of its magnets, ordered alloys and semimetals, every crystal of over 24 atoms, and those with Pr, Nd or a noble gas.", "properties": {"work of separation": {"bar": "missed, with an error in a change of 1.18 J/m², against a bar of 0.45 and 1.44 for predicting no change", "least_change_taken_as_resolved": "1.45 J/m²"}, "contact potential": {"bar": "missed, with an error in a change of 0.41 eV, against a bar of 0.30 and 0.82 for predicting no change", "least_change_taken_as_resolved": "0.45 eV"}}}, "warnings": ["Cr₃C₂ is taken to have no magnetic order, and so has no spin here, whether or not r²SCAN would give it a moment.", "Nothing tests how far the two crystals would react in time, or whether this interface could be grown. Other faces, endings or oxygen contents can give very different values."], "substrate": {"formula": "Ag", "space_group": "Fm-3m", "lattice_lengths_A": [4.083, 4.083, 4.083], "face": "(110)", "cells_in_the_ending": 1, "outer_planes_before_relaxing": "Ag, Ag at 1.4 Å, Ag at 2.9 Å", "bare_work_function_eV": 4.22}, "film": {"formula": "Cr3C2", "space_group": "Pnma", "lattice_lengths_A": [5.432, 2.79, 11.383], "face": "(001)", "cells_in_the_ending": 1, "outer_planes_before_relaxing": "Cr, CrC at 0.4 Å, CrC at 1.8 Å, Cr at 2.2 Å", "on_the_relaxed_bare_face": "each element's outermost atom lies at a depth of 0.0 Å for Cr and 0.4 Å for C", "note": "The lattice lengths are the unstrained crystal's, and the bare levels the strained film's.", "bare_work_function_eV": 4.74}, "fit": "3 cells of Cr₃C₂(001) on 4 of Ag(110), with [010] along [1-10], in 47.1 Å² and 92 atoms; the film is strained by +3.5% and +0.2% in the plane and −1.3% along its normal", "values": {"work_of_separation_J_per_m2": 2.64, "shortest_distance_across_A": 2.43, "contact_potential_eV": 0.53}, "standard_errors": {}, "definitions": {"work_of_separation_J_per_m2": "The energy to part the interface into two relaxed slabs, with the film still strained.", "shortest_distance_across_A": "The shortest distance between an atom of the substrate and one of the film.", "contact_potential_eV": "The film's work function less the substrate's, on the bare faces that join."}, "search": ["the learned potential PET-MAD, with D3's dispersion, relaxed 32 placings of 2 pairs of endings, and has a work of separation of 2.52 J/m² for this one", "Cr₃C₂ ends, before relaxing and in one cell of its face, in Cr, CrC at 0.4 Å, CrC at 1.8 Å, Cr at 2.2 Å"], "other_endings": ["in the same DFT with Cr₃C₂ ending in CrC, CrC at 0.9 Å, Cr at 2.3 Å, CrC at 2.7 Å, which ranks 0.59 J/m² behind: contact potential +0.01 eV and work of separation 2.04 J/m², with a bare work function of 4.23 eV for Cr₃C₂ and C–Ag nearest across (its joined cell's furthest atom, of C, moved 0.39 Å)"], "bonding": "shortest distance across 2.43 Å (C–Ag, the film's atom first); contacts within 1.17 times their covalent radii and 0.7 Å of both atoms' shortest: C–Ag 4.2 per nm² at 2.43–2.49 Å, Cr–Ag 27.6 per nm² at 2.56–3.23 Å", "structure": {"cell_A": [[2.887, 0.0, 0.0], [0.0, 16.331, 0.0], [0.0, 0.0, 35.84]], "symbols": "Ag Ag Ag Ag Ag Ag Ag Ag Ag Ag Ag Ag Ag Ag Ag Ag Ag Ag Ag Ag Ag Ag Ag Ag Ag Ag Ag Ag Ag Ag Ag Ag C Cr Cr C Cr Cr C C Cr Cr C Cr Cr C Cr Cr C C Cr Cr C Cr Cr C Cr Cr C C Cr Cr C Cr Cr C Cr Cr C C Cr Cr C Cr Cr C Cr Cr C C Cr Cr C Cr Cr C Cr Cr C C Cr Cr", "substrate_atoms": 32, "positions_from_the_learned_potential_A": [[1.44, 2.04, 7.1], [0.0, 0.0, 8.42], [1.45, 2.04, 9.92], [0.0, 0.0, 11.34], [1.43, 2.04, 12.77], [2.82, 0.3, 14.44], [1.43, 1.97, 16.56], [2.6, 15.78, 17.21], [1.44, 6.12, 7.1], [0.0, 4.08, 8.42], [1.45, 6.12, 9.92], [0.0, 4.08, 11.34], [1.43, 6.06, 12.8], [0.04, 3.82, 14.41], [1.6, 6.08, 15.55], [0.13, 4.37, 17.19], [1.44, 10.21, 7.1], [0.0, 8.17, 8.42], [1.45, 10.21, 9.92], [0.0, 8.17, 11.34], [1.43, 10.19, 12.78], [0.02, 8.22, 14.22], [1.46, 10.27, 15.8], [0.34, 8.04, 17.0], [1.44, 14.29, 7.1], [0.0, 12.25, 8.42], [1.45, 14.29, 9.92], [0.0, 12.25, 11.34], [1.46, 14.35, 12.72], [2.83, 12.2, 14.16], [1.24, 14.34, 15.39], [2.66, 12.54, 16.96], [0.9, 14.08, 28.74], [2.35, 15.43, 28.58], [2.35, 12.84, 28.23], [0.9, 0.44, 28.05], [0.9, 14.42, 26.68], [2.34, 0.14, 26.48], [2.35, 13.04, 26.23], [0.9, 15.91, 25.15], [0.9, 12.49, 24.91], [2.35, 14.58, 24.54], [2.35, 12.36, 23.39], [0.9, 16.23, 23.13], [0.9, 13.51, 22.6], [2.35, 15.06, 22.38], [2.35, 11.85, 21.22], [0.9, 15.19, 20.79], [0.88, 13.18, 20.54], [2.36, 15.86, 19.61], [2.32, 13.79, 19.34], [0.96, 0.85, 19.14], [0.9, 8.64, 28.74], [2.35, 9.99, 28.58], [2.35, 7.4, 28.23], [0.9, 11.33, 28.05], [0.9, 8.97, 26.68], [2.34, 11.03, 26.48], [2.35, 7.6, 26.23], [0.9, 10.46, 25.15], [0.9, 7.05, 24.91], [2.35, 9.13, 24.54], [2.34, 6.9, 23.39], [0.9, 10.79, 23.14], [0.9, 8.05, 22.62], [2.35, 9.61, 22.4], [2.34, 6.41, 21.18], [0.9, 9.75, 20.83], [0.85, 7.75, 20.58], [2.37, 10.42, 19.65], [2.29, 8.36, 19.38], [0.97, 11.64, 19.14], [0.9, 3.19, 28.74], [2.35, 4.55, 28.58], [2.35, 1.96, 28.23], [0.9, 5.89, 28.05], [0.9, 3.53, 26.68], [2.34, 5.58, 26.48], [2.35, 2.15, 26.23], [0.9, 5.02, 25.15], [0.9, 1.61, 24.91], [2.35, 3.69, 24.54], [2.35, 1.48, 23.38], [0.9, 5.33, 23.12], [0.9, 2.63, 22.6], [2.35, 4.19, 22.35], [2.34, 0.97, 21.19], [0.92, 4.31, 20.76], [0.86, 2.33, 20.57], [2.38, 5.0, 19.58], [2.29, 2.85, 19.27], [0.97, 6.28, 19.09]], "relaxed_positions_A": [[1.44, 2.04, 7.1], [0.0, 0.0, 8.42], [1.45, 2.04, 9.92], [0.0, 0.0, 11.34], [1.41, 2.04, 12.76], [2.78, 0.37, 14.51], [1.32, 2.05, 16.65], [2.53, 15.85, 17.21], [1.44, 6.12, 7.1], [0.0, 4.08, 8.42], [1.45, 6.12, 9.92], [0.0, 4.08, 11.34], [1.41, 6.07, 12.76], [0.0, 3.76, 14.46], [1.52, 6.06, 15.47], [-0.0, 4.47, 17.22], [1.44, 10.21, 7.1], [0.0, 8.17, 8.42], [1.45, 10.21, 9.92], [0.0, 8.17, 11.34], [1.41, 10.19, 12.79], [-0.02, 8.21, 14.22], [1.4, 10.2, 15.87], [0.24, 7.93, 17.0], [1.44, 14.29, 7.1], [0.0, 12.25, 8.42], [1.45, 14.29, 9.92], [0.0, 12.25, 11.34], [1.49, 14.34, 12.75], [2.8, 12.17, 14.2], [1.15, 14.35, 15.42], [2.55, 12.51, 16.98], [0.94, 14.1, 28.76], [2.38, 15.45, 28.59], [2.38, 12.86, 28.24], [0.94, 0.46, 28.06], [0.94, 14.43, 26.69], [2.38, 0.15, 26.49], [2.39, 13.06, 26.24], [0.94, 15.92, 25.16], [0.94, 12.51, 24.92], [2.38, 14.59, 24.55], [2.38, 12.37, 23.4], [0.94, 16.25, 23.14], [0.94, 13.52, 22.61], [2.38, 15.08, 22.38], [2.38, 11.89, 21.21], [0.94, 15.21, 20.84], [0.93, 13.22, 20.54], [2.39, 15.88, 19.64], [2.38, 13.82, 19.34], [0.96, 0.83, 19.17], [0.94, 8.65, 28.76], [2.38, 10.01, 28.59], [2.38, 7.42, 28.24], [0.94, 11.35, 28.06], [0.94, 8.99, 26.69], [2.38, 11.04, 26.49], [2.39, 7.61, 26.24], [0.94, 10.48, 25.16], [0.94, 7.07, 24.92], [2.38, 9.15, 24.55], [2.38, 6.91, 23.4], [0.94, 10.8, 23.15], [0.94, 8.06, 22.63], [2.38, 9.63, 22.41], [2.39, 6.45, 21.2], [0.93, 9.77, 20.87], [0.91, 7.77, 20.58], [2.38, 10.46, 19.67], [2.35, 8.41, 19.4], [0.96, 11.67, 19.15], [0.94, 3.21, 28.76], [2.38, 4.56, 28.59], [2.38, 1.97, 28.24], [0.94, 5.9, 28.06], [0.94, 3.54, 26.69], [2.38, 5.6, 26.49], [2.39, 2.17, 26.24], [0.94, 5.04, 25.16], [0.94, 1.62, 24.92], [2.38, 3.71, 24.55], [2.38, 1.49, 23.4], [0.94, 5.34, 23.13], [0.94, 2.63, 22.61], [2.39, 4.2, 22.35], [2.38, 1.0, 21.2], [0.96, 4.32, 20.8], [0.93, 2.34, 20.56], [2.42, 5.02, 19.6], [2.37, 2.89, 19.3], [1.01, 6.28, 19.12]], "largest_force_eV_per_A": 0.075}, "run_times": ["structure search with the learned potential PET-MAD and D3 (92 atoms): 155 s on 16 vCPUs (AMD EPYC).", "r²SCAN+rVV10 relaxation of a slab in our DFT code, 5 runs (32 to 92 atoms): 19 to 376 s each on 16 vCPUs (AMD EPYC).", "r²SCAN+rVV10 single point of a slab in our DFT code, 5 runs (32 to 92 atoms): 30 to 227 s each on 16 vCPUs (AMD EPYC)."]}